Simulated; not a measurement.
{"formula": "LuCrO2", "space_group": "P2/c", "property": "band gap", "method": {"name": "HSE06, without phonons or spin–orbit coupling", "program": "dft", "known_error": "In our tests on 44 magnetic insulators of 3d metals, HSE06 missed the measured gap, mostly an edge of absorption, by 0.7 eV on average, and was usually too wide."}, "notes": ["Whether the gap is direct is judged in the zone of the magnetic cell, which is twice as large as the crystal's primitive cell and folds its bands.", "HSE06 can hold up moments and open a false gap in a compound that is really a metal, as many with one d electron or a mixed valence are.", "The remaining notes are on the crystal's structure and ground state.", "A non-collinear magnetic order, of which none was calculated, may be lower.", "r²SCAN+U can choose the wrong magnetic order, or give one to a crystal that really has none."], "caution": "The crystal's structure or ground state is in some doubt; see the notes after the results.", "values": {"band_gap_eV": 0.44, "gap_type": "indirect", "least_direct_gap_eV": 1.15, "sizes_of_the_largest_moments_within_atomic_spheres_μB": {"Cr": 3.12}}, "structure": {"cell": {"a": 6.365, "b": 3.387, "c": 5.868, "beta": 107.86}, "sites": [["Lu", "2e", 0, 0.2493, 0.25], ["Cr", "2f", 0.5, 0.719, 0.25], ["O", "4g", 0.1755, 0.2514, 0.6417]], "relaxed_in": "r²SCAN+U (U = 1 eV on Cr)", "starting_structure": "a calculated one from the Alexandria database"}, "ground_state": {"method": "r²SCAN+U", "program": "dft", "energy_above_hull_meV_per_atom": 236, "band_gap_eV": 0.44, "magnetic_order": "antiferromagnetic"}, "notes_on_the_results": {"notes": ["The remaining notes are on the crystal's structure and ground state.", "The crystal's relaxation began in space group R-3m with 4 atoms in the primitive cell, and didn't keep that symmetry.", "The lowest calculated mixture of competing phases rests on the fitted energy of Cr, with which that metal's compounds are usually off by 0.1 eV for each of its atoms, and seldom by over 0.3. Alloys and other metal-rich compounds of Cr are left out in r²SCAN+U, and one of them might lower the mixture."]}, "run_times": {"this_property": ["HSE06 single point with band energies (16 atoms, 36 k-points, bands at 6 k-points, spin-polarised): 61 s on 16 vCPUs (Intel Xeon).", "PBEsol+U single point, 2 runs (16 atoms, 12 k-points, spin-polarised): 11 to 15 s each on 4 vCPUs (Intel Xeon).", "PBEsol+U search for the lowest filling of the orbitals (16 atoms, 12 k-points, spin-polarised, light settings): 18 s on 4 vCPUs (Intel Xeon).", "HSE06 single point (16 atoms, 36 k-points, spin-polarised): 68 s on 16 vCPUs (Intel Xeon).", "Together these used 37 vCPU-minutes."]}}